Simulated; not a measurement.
{"material": "amorphous B₂O₃ on Ga₂AsP", "family": "amorphous insulators on silicon, germanium and other cubic channels", "design": {"channel": "Ga2AsP", "host": "B", "guest": null, "share": 0.3, "nitrogen": 0}, "what": "one periodic stack of amorphous B₂O₃ and Ga₂AsP(001), with two interfaces", "formula": "Ga48As20B64O108P20", "method": "A stack is periodic, with two abrupt interfaces on Ga₂AsP(001), and has no native oxide, interlayer, hydrogen or fixed charge. Both of the channel's faces end in Ga. The insulator has just enough extra anions to take the electrons of the faces' cut bonds. The channel is an unstrained, ordered cell of eight atoms, and not a random alloy. The insulator was melted and quenched between the faces by the learned potential PET-MAD, with every mass set to 25 u, under restraints that keep the channel whole, its back bonds free of anions, the anions apart and the film unpolarised. Then r²SCAN relaxed it for up to about eight steps at one k-point, with the channel's inner planes held, and lined up the two sides by the potentials at their atoms. The insulator's edges are medians over 6 cells of the glass alone, which PET-MAD quenched and r²SCAN relaxed. They are from PBE0 with 1/ε∞ of exact exchange, in one snapshot of PET-MAD's zero-point and 300 K vibrations. The channel's edges are HSE06's at r²SCAN's lattice, with the valence edge raised as spin–orbit coupling raises r²SCAN's. The code is our DFT code, but for the channel's lattice and spin–orbit shift and the glass's ε∞, which are VASP's.", "check_against_measurements": {"summary": "This method failed its check, against internal photoemission from one group on 12 channels and photoemission from seven groups on silicon. Between channels, a change in the insulator's conduction edge over the channel's valence edge was 0.68 eV off (root mean square), where 0.5 was allowed and predicting no change gives 0.70. A change of insulator was 0.69 eV off for electrons, against 0.64, and 0.87 for holes, against 0.92. Without silica, both were about twice as far off as predicting no change. Against internal photoemission, the conduction edges of insulators other than silica lay 0.5 eV too low on silicon, on average, and 0.5 eV too high on germanium. Barriers for holes were 0.7 eV too high on average, and Al₂O₃'s and HfO₂'s on silicon 0.9 to 2.3 eV too high. Nine of the alloy channels weren't compared, SiGe among them. The channel's gap, which the barrier for electrons subtracts, is unchecked, as are the density, the permittivity and the bonds.", "properties": {}}, "caveats": ["The potential feels no long-range field, and it sets where the ions near the interface end up, and so the interface's dipole. Melting eight pairs again in r²SCAN moved their mean barriers by up to 0.7 eV, and the standard errors leave that out.", "A stack has a gap if r²SCAN gives it over 0.3 eV at its one k-point. The others are averaged in, and the mean is unsound if they are the majority.", "By our own rule, a cell is partly crystallised if its cations' strongest Bragg peak is over half a perfect crystal's. Glassy ones have 0.15 to 0.4 of it, and some lie between.", "The hybrid's gaps of these glasses can miss those of real films by about 2 eV either way. Silica's is 9.9 eV against a measured 8.9 (Afanas'ev and Stesmans, 2000)."], "this_stack": {"electron_barrier_ev": 4.06, "hole_barrier_ev": 4.509, "r2scan_gap_at_one_k_point_ev": 2.057}, "mean_of_all_stacks": {"electron_barrier_ev": 4.107, "hole_barrier_ev": 4.462, "percent_with_a_gap": 100.0}, "partly_crystallised": false, "strongest_bragg_peak_of_the_cations": 0.171, "mean_atom_of_the_channel_faces": {"bonds_to_insulator_anions": 1.938, "bonds_to_insulator_cations": 0.0, "bonds_along_the_face": 0.0, "share_with_under_four_bonds": 0.062}, "largest_force_left_ev_angstrom": 0.137, "quench_ps": 13.8, "structure_from_learned_potential": {"lattice_angstrom": [[11.115, 0.0, 0.0], [0.0, 11.115, 0.0], [0.0, 0.0, 34.16]], "sites_fractional": [["Ga", 0.9977, 0.9691, 0.4015], ["Ga", 0.2815, 0.2943, 0.4055], ["Ga", 0.0353, 0.5159, 0.4125], ["Ga", 0.2569, 0.7324, 0.4103], ["Ga", 0.5452, 0.0239, 0.4122], ["Ga", 0.7534, 0.2472, 0.395], ["Ga", 0.4933, 0.4818, 0.403], ["Ga", 0.7842, 0.7721, 0.4087], ["P", 0.133, 0.3853, 0.3658], ["As", 0.3834, 0.1252, 0.372], ["P", 0.1408, 0.8637, 0.3659], ["As", 0.3781, 0.6216, 0.3642], ["P", 0.6211, 0.3689, 0.3611], ["As", 0.8871, 0.1168, 0.3621], ["P", 0.6345, 0.8768, 0.3701], ["As", 0.8819, 0.6168, 0.3701], ["Ga", 0.01, 0.2545, 0.3252], ["Ga", 0.2509, 0.0018, 0.3276], ["Ga", 0.0082, 0.7452, 0.3269], ["Ga", 0.2476, 0.5051, 0.3234], ["Ga", 0.4994, 0.2433, 0.3245], ["Ga", 0.7459, 0.9996, 0.3248], ["Ga", 0.5073, 0.7541, 0.3271], ["Ga", 0.7469, 0.5001, 0.3259], ["P", 0.125, 0.125, 0.2847], ["As", 0.375, 0.375, 0.2847], ["P", 0.125, 0.625, 0.2847], ["As", 0.375, 0.875, 0.2847], ["P", 0.625, 0.125, 0.2847], ["As", 0.875, 0.375, 0.2847], ["P", 0.625, 0.625, 0.2847], ["As", 0.875, 0.875, 0.2847], ["Ga", 0.0044, 0.0, 0.244], ["Ga", 0.2456, 0.25, 0.244], ["Ga", 0.0044, 0.5, 0.244], ["Ga", 0.2456, 0.75, 0.244], ["Ga", 0.5044, 0.0, 0.244], ["Ga", 0.7456, 0.25, 0.244], ["Ga", 0.5044, 0.5, 0.244], ["Ga", 0.7456, 0.75, 0.244], ["P", 0.125, 0.375, 0.2034], ["As", 0.375, 0.125, 0.2034], ["P", 0.125, 0.875, 0.2034], ["As", 0.375, 0.625, 0.2034], ["P", 0.625, 0.375, 0.2034], ["As", 0.875, 0.125, 0.2034], ["P", 0.625, 0.875, 0.2034], ["As", 0.875, 0.625, 0.2034], ["Ga", 0.0044, 0.25, 0.1627], ["Ga", 0.2456, 0.0, 0.1627], ["Ga", 0.0044, 0.75, 0.1627], ["Ga", 0.2456, 0.5, 0.1627], ["Ga", 0.5044, 0.25, 0.1627], ["Ga", 0.7456, 0.0, 0.1627], ["Ga", 0.5044, 0.75, 0.1627], ["Ga", 0.7456, 0.5, 0.1627], ["P", 0.125, 0.125, 0.122], ["As", 0.375, 0.375, 0.122], ["P", 0.125, 0.625, 0.122], ["As", 0.375, 0.875, 0.122], ["P", 0.625, 0.125, 0.122], ["As", 0.875, 0.375, 0.122], ["P", 0.625, 0.625, 0.122], ["As", 0.875, 0.875, 0.122], ["Ga", 0.0026, 0.0008, 0.0806], ["Ga", 0.2481, 0.2457, 0.0834], ["Ga", 0.9991, 0.5054, 0.0829], ["Ga", 0.2517, 0.7477, 0.0818], ["Ga", 0.5058, 0.0003, 0.0801], ["Ga", 0.7487, 0.2459, 0.0816], ["Ga", 0.5139, 0.497, 0.0808], ["Ga", 0.7452, 0.7511, 0.0789], ["P", 0.1209, 0.37, 0.0475], ["As", 0.3783, 0.1335, 0.0403], ["P", 0.1264, 0.871, 0.0412], ["As", 0.3971, 0.6363, 0.0397], ["P", 0.6347, 0.3718, 0.0409], ["As", 0.877, 0.1263, 0.0397], ["P", 0.6328, 0.8863, 0.0365], ["As", 0.8762, 0.6242, 0.0384], ["Ga", 0.9954, 0.268, 0.0017], ["Ga", 0.2693, 0.9807, 0.0067], ["Ga", 0.0247, 0.7322, 0.0004], ["Ga", 0.2425, 0.5052, 0.0186], ["Ga", 0.5249, 0.2437, 0.9987], ["Ga", 0.7359, 0.0365, 0.9935], ["Ga", 0.4879, 0.8002, 0.9952], ["Ga", 0.781, 0.4639, 0.9991], ["O", 0.9001, 0.3755, 0.9781], ["O", 0.1076, 0.0766, 0.4223], ["O", 0.6883, 0.5299, 0.9613], ["B", 0.8104, 0.9619, 0.5084], ["O", 0.7076, 0.3484, 0.5743], ["O", 0.8606, 0.122, 0.7793], ["B", 0.1503, 0.0786, 0.8085], ["O", 0.9195, 0.8842, 0.8987], ["B", 0.4367, 0.8894, 0.7086], ["O", 0.201, 0.8275, 0.8513], ["O", 0.7143, 0.473, 0.4738], ["O", 0.7916, 0.0603, 0.4852], ["O", 0.988, 0.6863, 0.8918], ["B", 0.6785, 0.5809, 0.9264], ["B", 0.7675, 0.1208, 0.8697], ["B", 0.8824, 0.2148, 0.6171], ["O", 0.6465, 0.0921, 0.8734], ["O", 0.8154, 0.5284, 0.7945], ["B", 0.1089, 0.349, 0.4751], ["O", 0.8272, 0.3521, 0.4294], ["O", 0.7592, 0.8317, 0.72], ["B", 0.1391, 0.1405, 0.883], ["B", 0.0442, 0.9004, 0.5103], ["O", 0.044, 0.7665, 0.8104], ["B", 0.9465, 0.2418, 0.6828], ["B", 0.6386, 0.7946, 0.9156], ["O", 0.6217, 0.158, 0.5573], ["O", 0.0785, 0.5219, 0.8602], ["B", 0.0512, 0.7294, 0.463], ["O", 0.8502, 0.0811, 0.896], ["O", 0.5815, 0.4892, 0.5427], ["B", 0.3056, 0.0722, 0.6966], ["O", 0.9459, 0.8434, 0.7541], ["O", 0.7323, 0.2635, 0.4843], ["O", 0.556, 0.887, 0.7179], ["B", 0.8588, 0.9752, 0.9174], ["O", 0.0485, 0.7503, 0.6181], ["O", 0.9227, 0.9159, 0.5148], ["O", 0.2391, 0.6464, 0.7169], ["O", 0.3407, 0.833, 0.902], ["B", 0.518, 0.172, 0.5366], ["O", 0.3831, 0.7647, 0.5202], ["O", 0.6465, 0.6537, 0.8079], ["B", 0.5722, 0.5576, 0.8017], ["O", 0.3662, 0.5031, 0.539], ["O", 0.6649, 0.8915, 0.6592], ["B", 0.1498, 0.0246, 0.5637], ["O", 0.2936, 0.3623, 0.5855], ["O", 0.0785, 0.1126, 0.49], ["O", 0.9755, 0.5481, 0.5602], ["O", 0.8605, 0.7037, 0.5901], ["O", 0.2215, 0.0056, 0.595], ["B", 0.177, 0.4167, 0.7773], ["O", 0.456, 0.9614, 0.5272], ["O", 0.1333, 0.3791, 0.8127], ["B", 0.4042, 0.3121, 0.5781], ["B", 0.0776, 0.6057, 0.8891], ["O", 0.1517, 0.0583, 0.9142], ["O", 0.6716, 0.136, 0.4313], ["O", 0.4861, 0.3907, 0.8668], ["B", 0.9424, 0.7814, 0.7884], ["O", 0.3721, 0.9912, 0.717], ["O", 0.1218, 0.9311, 0.5397], ["O", 0.4167, 0.059, 0.8181], ["B", 0.4661, 0.8406, 0.5354], ["B", 0.008, 0.3793, 0.6334], ["O", 0.2783, 0.4403, 0.8603], ["O", 0.8023, 0.1632, 0.5918], ["O", 0.6193, 0.1345, 0.976], ["B", 0.6663, 0.8708, 0.5595], ["O", 0.811, 0.6432, 0.5276], ["O", 0.6086, 0.5842, 0.423], ["O", 0.9397, 0.2136, 0.7215], ["O", 0.7225, 0.9024, 0.5929], ["O", 0.5052, 0.3634, 0.5938], ["O", 0.2018, 0.3403, 0.7476], ["O", 0.4932, 0.9608, 0.4579], ["B", 0.0721, 0.5224, 0.5839], ["O", 0.6178, 0.4456, 0.7934], ["B", 0.0967, 0.1905, 0.5212], ["B", 0.8424, 0.6652, 0.4906], ["O", 0.2245, 0.7169, 0.6537], ["O", 0.7885, 0.3207, 0.7845], ["B", 0.2841, 0.7209, 0.6888], ["B", 0.487, 0.0165, 0.4928], ["O", 0.0933, 0.8323, 0.4798], ["O", 0.1111, 0.2455, 0.9047], ["O", 0.8933, 0.8757, 0.4284], ["O", 0.27, 0.4727, 0.9627], ["O", 0.8152, 0.9617, 0.9542], ["O", 0.2019, 0.5371, 0.775], ["B", 0.8861, 0.6292, 0.5597], ["B", 0.7406, 0.4304, 0.7915], ["O", 0.8012, 0.1991, 0.8411], ["O", 0.1093, 0.6714, 0.432], ["O", 0.3691, 0.8969, 0.9749], ["B", 0.1245, 0.8525, 0.8211], ["B", 0.768, 0.6408, 0.8017], ["O", 0.3851, 0.7877, 0.6939], ["O", 0.5159, 0.1365, 0.4977], ["B", 0.2197, 0.996, 0.6347], ["B", 0.7254, 0.1493, 0.4688], ["O", 0.5602, 0.8057, 0.5588], ["B", 0.8904, 0.116, 0.7402], ["B", 0.1166, 0.1436, 0.4535], ["B", 0.1183, 0.1618, 0.9355], ["O", 0.3681, 0.2801, 0.8235], ["O", 0.0063, 0.7909, 0.9532], ["O", 0.7118, 0.9069, 0.524], ["B", 0.437, 0.8841, 0.9194], ["O", 0.1534, 0.133, 0.8446], ["B", 0.2085, 0.2173, 0.7468], ["B", 0.3135, 0.8042, 0.864], ["B", 0.2803, 0.4681, 0.5652], ["O", 0.1686, 0.2609, 0.4502], ["O", 0.8362, 0.7398, 0.8027], ["O", 0.2941, 0.0653, 0.6563], ["O", 0.2564, 0.1706, 0.7135], ["O", 0.1139, 0.1427, 0.557], ["B", 0.1385, 0.7946, 0.6414], ["O", 0.3883, 0.3895, 0.4298], ["O", 0.6311, 0.5204, 0.8943], ["O", 0.4851, 0.6012, 0.4929], ["B", 0.3841, 0.4267, 0.9499], ["B", 0.8161, 0.2144, 0.8018], ["B", 0.5211, 0.4689, 0.8953], ["B", 0.7588, 0.3641, 0.4622], ["O", 0.8897, 0.1726, 0.6547], ["B", 0.8574, 0.8947, 0.7317], ["O", 0.1013, 0.1706, 0.9741], ["B", 0.6614, 0.8702, 0.6987], ["O", 0.0631, 0.4485, 0.4607], ["O", 0.5292, 0.8013, 0.9376], ["O", 0.957, 0.6681, 0.4784], ["O", 0.1206, 0.9618, 0.8035], ["O", 0.4221, 0.3264, 0.9664], ["O", 0.0985, 0.3118, 0.5135], ["B", 0.387, 0.6791, 0.8084], ["B", 0.2531, 0.6309, 0.7559], ["O", 0.0626, 0.4816, 0.6217], ["B", 0.75, 0.8784, 0.6309], ["O", 0.006, 0.3451, 0.672], ["B", 0.3761, 0.3731, 0.8505], ["B", 0.5978, 0.403, 0.5703], ["O", 0.8716, 0.012, 0.7204], ["O", 0.3974, 0.74, 0.843], ["B", 0.1914, 0.5685, 0.952], ["B", 0.5972, 0.9936, 0.8902], ["O", 0.8664, 0.8447, 0.6403], ["B", 0.7111, 0.2245, 0.5743], ["O", 0.1812, 0.5378, 0.567], ["O", 0.442, 0.4999, 0.9247], ["O", 0.1427, 0.6107, 0.9866], ["O", 0.1726, 0.6032, 0.9159], ["B", 0.402, 0.6948, 0.4873], ["B", 0.4777, 0.5318, 0.5259], ["B", 0.9277, 0.768, 0.6162], ["O", 0.3504, 0.7181, 0.453], ["O", 0.451, 0.5738, 0.8031], ["O", 0.4142, 0.2199, 0.5518], ["O", 0.1687, 0.1467, 0.7764], ["O", 0.7114, 0.6998, 0.9199], ["B", 0.9714, 0.7863, 0.9156], ["O", 0.6638, 0.8871, 0.8911], ["O", 0.3118, 0.715, 0.779], ["B", 0.1623, 0.446, 0.845], ["O", 0.4842, 0.9915, 0.9062], ["B", 0.683, 0.5734, 0.453], ["B", 0.3983, 0.1666, 0.8211], ["O", 0.1448, 0.9136, 0.6524], ["O", 0.7515, 0.6799, 0.4613], ["O", 0.9508, 0.3101, 0.6056]]}, "structure_after_r2scan": {"lattice_angstrom": [[11.115, 0.0, 0.0], [0.0, 11.115, 0.0], [0.0, 0.0, 34.16]], "sites_fractional": [["Ga", 0.9943, 0.9705, 0.4009], ["Ga", 0.2719, 0.2933, 0.4052], ["Ga", 0.029, 0.5214, 0.4112], ["Ga", 0.2368, 0.7464, 0.4076], ["Ga", 0.5409, 0.0298, 0.412], ["Ga", 0.75, 0.2537, 0.3953], ["Ga", 0.4845, 0.4787, 0.4038], ["Ga", 0.779, 0.7757, 0.4085], ["P", 0.1284, 0.3877, 0.3651], ["As", 0.3785, 0.1266, 0.372], ["P", 0.1303, 0.8666, 0.3624], ["As", 0.3704, 0.6251, 0.3668], ["P", 0.6158, 0.3712, 0.3611], ["As", 0.8839, 0.1211, 0.3633], ["P", 0.6299, 0.8798, 0.3706], ["As", 0.8752, 0.6188, 0.3699], ["Ga", 0.0095, 0.254, 0.3252], ["Ga", 0.25, 0.0029, 0.3268], ["Ga", 0.0021, 0.7426, 0.3255], ["Ga", 0.2484, 0.5055, 0.3238], ["Ga", 0.4974, 0.2421, 0.3244], ["Ga", 0.7452, 1.0, 0.3254], ["Ga", 0.5043, 0.752, 0.3278], ["Ga", 0.7444, 0.4995, 0.3257], ["P", 0.125, 0.125, 0.2847], ["As", 0.375, 0.375, 0.2847], ["P", 0.125, 0.625, 0.2847], ["As", 0.375, 0.875, 0.2847], ["P", 0.625, 0.125, 0.2847], ["As", 0.875, 0.375, 0.2847], ["P", 0.625, 0.625, 0.2847], ["As", 0.875, 0.875, 0.2847], ["Ga", 0.0044, 0.0, 0.244], ["Ga", 0.2456, 0.25, 0.244], ["Ga", 0.0044, 0.5, 0.244], ["Ga", 0.2456, 0.75, 0.244], ["Ga", 0.5044, 0.0, 0.244], ["Ga", 0.7456, 0.25, 0.244], ["Ga", 0.5044, 0.5, 0.244], ["Ga", 0.7456, 0.75, 0.244], ["P", 0.125, 0.375, 0.2034], ["As", 0.375, 0.125, 0.2034], ["P", 0.125, 0.875, 0.2034], ["As", 0.375, 0.625, 0.2034], ["P", 0.625, 0.375, 0.2034], ["As", 0.875, 0.125, 0.2034], ["P", 0.625, 0.875, 0.2034], ["As", 0.875, 0.625, 0.2034], ["Ga", 0.0044, 0.25, 0.1627], ["Ga", 0.2456, 0.0, 0.1627], ["Ga", 0.0044, 0.75, 0.1627], ["Ga", 0.2456, 0.5, 0.1627], ["Ga", 0.5044, 0.25, 0.1627], ["Ga", 0.7456, 0.0, 0.1627], ["Ga", 0.5044, 0.75, 0.1627], ["Ga", 0.7456, 0.5, 0.1627], ["P", 0.125, 0.125, 0.122], ["As", 0.375, 0.375, 0.122], ["P", 0.125, 0.625, 0.122], ["As", 0.375, 0.875, 0.122], ["P", 0.625, 0.125, 0.122], ["As", 0.875, 0.375, 0.122], ["P", 0.625, 0.625, 0.122], ["As", 0.875, 0.875, 0.122], ["Ga", 0.005, 0.9982, 0.0807], ["Ga", 0.251, 0.2425, 0.0833], ["Ga", 0.9962, 0.5071, 0.0823], ["Ga", 0.2474, 0.75, 0.082], ["Ga", 0.5032, 0.0017, 0.0808], ["Ga", 0.7472, 0.2461, 0.0809], ["Ga", 0.5125, 0.4976, 0.0813], ["Ga", 0.7437, 0.751, 0.079], ["P", 0.1196, 0.3663, 0.0473], ["As", 0.3754, 0.1263, 0.0402], ["P", 0.1251, 0.8705, 0.0409], ["As", 0.3886, 0.633, 0.0406], ["P", 0.6305, 0.373, 0.0407], ["As", 0.8709, 0.1153, 0.0381], ["P", 0.6243, 0.884, 0.0374], ["As", 0.8707, 0.6246, 0.0372], ["Ga", 0.9776, 0.2743, 0.0064], ["Ga", 0.2455, 0.9972, 0.0021], ["Ga", 0.0174, 0.7376, 0.9997], ["Ga", 0.2333, 0.5074, 0.018], ["Ga", 0.5153, 0.2442, 0.0001], ["Ga", 0.7179, 0.0296, 0.9926], ["Ga", 0.4749, 0.7933, 0.9987], ["Ga", 0.7704, 0.4675, 0.9974], ["O", 0.895, 0.3791, 0.9786], ["O", 0.1143, 0.0667, 0.4224], ["O", 0.6796, 0.5206, 0.9573], ["B", 0.7871, 0.9694, 0.5155], ["O", 0.6505, 0.4035, 0.5763], ["O", 0.8094, 0.1474, 0.7875], ["B", 0.1061, 0.068, 0.8147], ["O", 0.8829, 0.8631, 0.8976], ["B", 0.387, 0.8799, 0.7212], ["O", 0.1649, 0.7869, 0.8606], ["O", 0.7151, 0.4745, 0.4761], ["O", 0.7523, 0.0505, 0.4875], ["O", 0.9536, 0.6648, 0.8967], ["B", 0.654, 0.5663, 0.9224], ["B", 0.7103, 0.1144, 0.8742], ["B", 0.8008, 0.2554, 0.6265], ["O", 0.5924, 0.0899, 0.8834], ["O", 0.7982, 0.5648, 0.8075], ["B", 0.0887, 0.3468, 0.4725], ["O", 0.8243, 0.3613, 0.4288], ["O", 0.7139, 0.8621, 0.7359], ["B", 0.0854, 0.1184, 0.8853], ["B", 0.0179, 0.8981, 0.513], ["O", 0.0049, 0.7778, 0.817], ["B", 0.8839, 0.2721, 0.6905], ["B", 0.5941, 0.7818, 0.916], ["O", 0.574, 0.2195, 0.5513], ["O", 0.0462, 0.5103, 0.8601], ["B", 0.0374, 0.7287, 0.4652], ["O", 0.8049, 0.0557, 0.8906], ["O", 0.5306, 0.5408, 0.5397], ["B", 0.2459, 0.0406, 0.7006], ["O", 0.9089, 0.885, 0.7651], ["O", 0.7408, 0.263, 0.484], ["O", 0.5035, 0.8699, 0.7338], ["B", 0.8194, 0.956, 0.9145], ["O", 0.9668, 0.7295, 0.637], ["O", 0.8963, 0.9136, 0.5126], ["O", 0.1619, 0.6738, 0.7326], ["O", 0.3006, 0.8215, 0.912], ["B", 0.4755, 0.2238, 0.528], ["O", 0.3568, 0.8274, 0.5159], ["O", 0.6151, 0.6723, 0.817], ["B", 0.553, 0.5682, 0.8106], ["O", 0.3216, 0.5949, 0.5475], ["O", 0.6071, 0.9172, 0.6766], ["B", 0.0983, 0.0386, 0.5659], ["O", 0.2362, 0.4106, 0.5695], ["O", 0.0573, 0.1076, 0.4879], ["O", 0.9251, 0.5639, 0.5711], ["O", 0.8003, 0.7248, 0.5932], ["O", 0.1683, 0.0419, 0.5987], ["B", 0.1616, 0.3952, 0.7759], ["O", 0.4565, 0.0071, 0.5282], ["O", 0.1028, 0.3763, 0.8104], ["B", 0.3476, 0.3609, 0.5657], ["B", 0.047, 0.5903, 0.8904], ["O", 0.1417, 0.0255, 0.9061], ["O", 0.6684, 0.1434, 0.4307], ["O", 0.4534, 0.3706, 0.8664], ["B", 0.9041, 0.8123, 0.7974], ["O", 0.3292, 0.9885, 0.7245], ["O", 0.0855, 0.9368, 0.5443], ["O", 0.3958, 0.0346, 0.8257], ["B", 0.4471, 0.8852, 0.5345], ["B", 0.9609, 0.3913, 0.6383], ["O", 0.2461, 0.4274, 0.8596], ["O", 0.7148, 0.2124, 0.6017], ["O", 0.6151, 0.1422, 0.9762], ["B", 0.6306, 0.897, 0.571], ["O", 0.7897, 0.6659, 0.5284], ["O", 0.5961, 0.5776, 0.4268], ["O", 0.8832, 0.2458, 0.7294], ["O", 0.6429, 0.9233, 0.6094], ["O", 0.4419, 0.4085, 0.5863], ["O", 0.177, 0.3087, 0.7482], ["O", 0.4958, 0.981, 0.4602], ["B", 0.0292, 0.5452, 0.5917], ["O", 0.6109, 0.4616, 0.8032], ["B", 0.0522, 0.1904, 0.5182], ["B", 0.8295, 0.6718, 0.4916], ["O", 0.1539, 0.7533, 0.6694], ["O", 0.7954, 0.354, 0.8036], ["B", 0.2146, 0.7386, 0.7036], ["B", 0.4773, 0.0522, 0.4914], ["O", 0.0753, 0.8291, 0.4847], ["O", 0.0611, 0.1993, 0.9162], ["O", 0.8929, 0.8737, 0.4277], ["O", 0.254, 0.4698, 0.9628], ["O", 0.7827, 0.9479, 0.9522], ["O", 0.2131, 0.5046, 0.7699], ["B", 0.8426, 0.6497, 0.5645], ["B", 0.7349, 0.4588, 0.8056], ["O", 0.7312, 0.2076, 0.8489], ["O", 0.0973, 0.6779, 0.4331], ["O", 0.352, 0.8912, 0.9763], ["B", 0.1014, 0.8394, 0.8312], ["B", 0.7377, 0.6719, 0.8125], ["O", 0.3302, 0.7794, 0.7079], ["O", 0.4832, 0.1758, 0.4906], ["B", 0.1558, 0.9905, 0.6345], ["B", 0.718, 0.1512, 0.4688], ["O", 0.5297, 0.833, 0.5587], ["B", 0.8391, 0.1466, 0.7486], ["B", 0.1082, 0.1381, 0.4529], ["B", 0.1195, 0.1057, 0.937], ["O", 0.3223, 0.2484, 0.8308], ["O", 0.9919, 0.7952, 0.9522], ["O", 0.7099, 0.9387, 0.544], ["B", 0.3899, 0.8779, 0.9339], ["O", 0.0702, 0.1351, 0.8469], ["B", 0.1562, 0.1877, 0.7484], ["B", 0.2797, 0.7835, 0.8752], ["B", 0.2311, 0.5338, 0.5654], ["O", 0.1539, 0.2576, 0.4499], ["O", 0.7942, 0.7783, 0.8108], ["O", 0.2411, 0.0078, 0.662], ["O", 0.1733, 0.1306, 0.7132], ["O", 0.0509, 0.1493, 0.5553], ["B", 0.0585, 0.801, 0.6505], ["O", 0.379, 0.386, 0.43], ["O", 0.6093, 0.494, 0.892], ["O", 0.4267, 0.6449, 0.4902], ["B", 0.3681, 0.4235, 0.9504], ["B", 0.7786, 0.2367, 0.8137], ["B", 0.4964, 0.4507, 0.8933], ["B", 0.7612, 0.3674, 0.4629], ["O", 0.8044, 0.218, 0.6647], ["B", 0.8137, 0.9284, 0.7435], ["O", 0.1437, 0.1018, 0.9751], ["B", 0.6102, 0.8849, 0.7154], ["O", 0.0644, 0.4539, 0.4583], ["O", 0.4984, 0.7839, 0.9432], ["O", 0.9442, 0.6622, 0.4797], ["O", 0.1299, 0.9498, 0.8169], ["O", 0.4092, 0.3289, 0.9693], ["O", 0.0512, 0.3097, 0.5088], ["B", 0.3567, 0.6669, 0.8191], ["B", 0.2154, 0.6247, 0.7651], ["O", 0.0365, 0.4774, 0.6248], ["B", 0.6794, 0.891, 0.6456], ["O", 0.9616, 0.3592, 0.6771], ["B", 0.3406, 0.3525, 0.8526], ["B", 0.5416, 0.4545, 0.5677], ["O", 0.8245, 0.0422, 0.7284], ["O", 0.3685, 0.7251, 0.8541], ["B", 0.1727, 0.5629, 0.9517], ["B", 0.5451, 0.9865, 0.8982], ["O", 0.7869, 0.8323, 0.6522], ["B", 0.6474, 0.2792, 0.5766], ["O", 0.1315, 0.5955, 0.5763], ["O", 0.4203, 0.4905, 0.9224], ["O", 0.1305, 0.6111, 0.9862], ["O", 0.1466, 0.5863, 0.9151], ["B", 0.3667, 0.753, 0.4838], ["B", 0.4257, 0.5935, 0.5266], ["B", 0.8523, 0.7634, 0.6273], ["O", 0.3251, 0.7875, 0.4489], ["O", 0.4308, 0.5717, 0.8103], ["O", 0.3664, 0.2722, 0.5387], ["O", 0.1188, 0.127, 0.7803], ["O", 0.6678, 0.6866, 0.9135], ["B", 0.9436, 0.7736, 0.9167], ["O", 0.6101, 0.8802, 0.8932], ["O", 0.2696, 0.6977, 0.7924], ["B", 0.1309, 0.4372, 0.8438], ["O", 0.4403, 0.9849, 0.9184], ["B", 0.6777, 0.5722, 0.4545], ["B", 0.3683, 0.14, 0.8291], ["O", 0.0551, 0.9201, 0.6405], ["O", 0.7417, 0.6824, 0.4611], ["O", 0.8831, 0.3363, 0.6127]]}, "definitions": "The barrier for holes is the channel's valence edge less the insulator's, and that for electrons is the insulator's conduction edge less the channel's. By our own rule, the glass's valence edge passes over one filled level for every 20 anions, which in oxides usually puts it 0.2 to 0.7 eV under the highest, and with nitrogen can put it further. Its conduction edge passes over up to as many empty levels that are spread over fewer than ten atoms.", "run_times": ["r²SCAN and HSE06 on the channel's crystal in our DFT code (8 atoms): 49 s on 16 vCPUs (AMD EPYC).", "melt, quench and vibrations of the glass with PET-MAD, 6 runs (130 atoms): 1,594 to 1,760 s each on 4 vCPUs (Intel Xeon).", "r²SCAN relaxation of the glass in our DFT code, 6 runs (130 atoms): 505 to 1,236 s each on 16 vCPUs (AMD EPYC, Intel Xeon).", "levels of the glass in our DFT code, once with HSE06 and twice with dielectric-dependent PBE0, 6 runs (130 atoms): 222 to 370 s each on 16 vCPUs (AMD EPYC, Intel Xeon).", "melt and quench of the insulator on the channel with PET-MAD, 10 runs (260 atoms): 599 to 1,691 s each on 16 vCPUs (AMD EPYC, Intel Xeon).", "r²SCAN relaxation of the stack in our DFT code, 10 runs (260 atoms): 242 to 587 s each on 16 vCPUs (AMD EPYC, Intel Xeon)."]}